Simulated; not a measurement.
{"formula": "Ti4Zn2O", "space_group": "Fd-3m", "property": "plasma frequency and Fermi velocity", "method": {"name": "r²SCAN", "program": "The DFT code and BoltzTraP2 26.3.1", "known_error": "In our tests on 28 metals, its plasma frequencies missed the measured ones by 13% in the median and were mostly too high, most of all in the magnets Fe and FeSn, at 1.7 and 2.6 times the measured."}, "notes": ["BoltzTraP2 interpolated the bands from 145 irreducible k-points. The sums over the Fermi surface are at 300 K, without spin–orbit coupling. The plasma frequency is Drude's, unscreened. All electrons are taken to have one mean free path λ, which isn't calculated. Correlations that make electrons heavier are left out."], "structure": {"origin_choice": 2, "cell": {"a": 11.547}, "sites": [["Ti", "16c", 0, 0, 0], ["Ti", "48f", 0.4414, 0.125, 0.125], ["Zn", "32e", 0.214, 0.214, 0.214], ["O", "16d", 0.5, 0.5, 0.5]], "relaxed_in": "r²SCAN", "starting_structure": "a calculated one from the Alexandria database"}, "values": {"plasma_frequency_eV": 1.38, "rms_fermi_velocity_1e5_m_per_s": 1.51, "resistivity_times_mean_free_path_1e-16_ohm_m2": 42.0}, "ground_state": {"method": "r²SCAN", "program": "dft", "energy_above_hull_meV_per_atom": 37, "magnetic_order": "none"}, "notes_on_the_results": {"notes": ["On their own k-mesh, these sums have 0.44 states per eV and atom at the Fermi level."]}, "run_times": {"this_property": ["r²SCAN single point with band energies, 7 runs (28 atoms, 5×5×5 k-mesh): from 8 s (bands at 16 k-points) to 65 s (bands at 320 k-points) on 16 vCPUs, summing to 4.2 min.", "BoltzTraP2, band interpolation and Boltzmann transport, 4 runs (28 atoms, 14 bands): from 3 s (16 irreducible k-points) to 5 s (72 irreducible k-points) on 4 vCPUs (Intel Xeon), summing to 15 s.", "Together these used 69 vCPU-minutes."]}}